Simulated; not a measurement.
{"formula": "B4C", "space_group": "Cm", "property": "relaxed structure and ground state", "method": {"name": "PBE", "program": "VASP 6.6.1", "in_general": "The crystal is relaxed with density functional theory in VASP, a plane-wave PAW code, using PBE, a GGA functional, with spin. DFT starts from a learned potential's guess (PET-MAD or PET-OMat) where that lies near the starting structure, and from the starting structure too where the guess goes far. A few collinear magnetic orders are tried wherever a moment survives, and the relaxation keeps the starting symmetry unless such an order lowers it. All this is at 0 K, for perfectly ordered crystals, without zero-point energy, spin–orbit coupling, a Hubbard U or long-range dispersion forces. VASP gives the energies, forces and stresses, and our own optimiser moves the atoms and the cell, with the stress corrected for the finite cutoff.", "caveats": ["Real boron carbide has mostly B₁₁C icosahedra and C–B–C chains, and is rhombohedral because the C takes different places in different icosahedra. In this ordered monoclinic model it always takes the same."]}, "values": {"volume_Å3_per_atom": 7.26, "density_g_per_cm3": 2.53, "formation_energy_eV_per_atom": -0.1, "band_gap_eV": 2.91, "least_direct_gap_eV": 3.11, "magnetic_order": "none"}, "structure": {"cell": {"a": 8.775, "b": 5.604, "c": 5.055, "beta": 118.82}, "sites": [["B", "2a", 0, 0, 0], ["B", "2a", 0.1852, 0, 0.6568], ["B", "2a", 0.3832, 0, 0.6309], ["B", "2a", 0.6938, 0, 0.8083], ["B", "4b", 0.0248, 0.1624, 0.3241], ["B", "4b", 0.1326, 0.2566, 0.1184], ["B", "4b", 0.2507, 0.2543, 0.5139], ["B", "4b", 0.3565, 0.161, 0.3039], ["C", "2a", 0.1964, 0, 0.9941], ["C", "2a", 0.5724, 0, 0.9233], ["C", "2a", 0.8178, 0, 0.7006]], "relaxed_in": "PBE", "starting_structure": "a calculated one from the Materials Project", "before_relaxation": {"space_group": "Cm", "cell": {"a": 8.755, "b": 5.594, "c": 5.046, "beta": 118.8}, "sites": [["B", "2a", 0, 0, 0], ["B", "2a", 0.1852, 0, 0.6566], ["B", "2a", 0.3833, 0, 0.631], ["B", "2a", 0.6939, 0, 0.8082], ["B", "4b", 0.0248, 0.1625, 0.3239], ["B", "4b", 0.1327, 0.2569, 0.1184], ["B", "4b", 0.2509, 0.2544, 0.5141], ["B", "4b", 0.3566, 0.161, 0.3039], ["C", "2a", 0.1964, 0, 0.9943], ["C", "2a", 0.5729, 0, 0.9228], ["C", "2a", 0.8176, 0, 0.7012]]}}, "notes_on_the_results": {"notes": ["Relaxed B₄C: space group Cm, 15 atoms in the primitive cell, 7.26 Å³ per atom, 2.53 g/cm³", "Neighbours: B1 and B6 have 2 C at 1.59 to 1.77 Å and 4 B at 1.75 to 1.80 Å. B2, B3 and B7 have 1 C at 1.60 to 1.66 Å and 5 B at 1.75 to 1.83 Å. B4 has 2 C at 1.43 and 1.44 Å (179° apart). B5 has 6 B at 1.74 to 1.83 Å. B8 has 5 B (1 at 1.74, 1 at 1.79 and 3 at 1.80 Å) and 1 C at 1.77 Å. C1 has 6 B (1 at 1.66, 1 at 1.74 and 4 at 1.77 Å). C2 and C3 have 4 B at 1.43 to 1.62 Å.", "Formation energy: −0.100 eV per atom, from α-rhombohedral B (space group R-3m) and graphite (space group P6_3/mmc).", "Magnetism: no moments survive from a start with parallel spins.", "Band gap (PBE): 2.91 eV, indirect, from the zone-boundary point k = (1, 0, 0) to the zone-boundary point k = (0, 0, 0.5). The least direct gap is 3.11 eV, at the zone-boundary point k = (0, 0, 0.5). Here k is in the reciprocal axes of the conventional cell."]}, "run_times": {"this_calculation": ["The learned potential PET-MAD, first guess at the structure, which DFT may not use (15 atoms): 10 s on 4 vCPUs (AMD EPYC).", "VASP, PBE single point, 2 runs (15 atoms): 16 s (48 k-points, spin-polarised, light settings) and 17 s (189 k-points) on 32 vCPUs (AMD EPYC).", "The learned potential PET-OMat, finite-difference Hessian to precondition DFT's relaxation (15 atoms): 10 s on 4 vCPUs (AMD EPYC).", "VASP, PBE relaxation (15 atoms, 48 k-points, 3 steps): 20 s on 32 vCPUs (AMD EPYC).", "VASP, PBE single point with band energies (15 atoms, 80 k-points, bands at 169 k-points): 29 s on 32 vCPUs (AMD EPYC).", "Together these used 45 vCPU-minutes."]}}